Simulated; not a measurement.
{"formula": "RbZnInO3", "space_group": "P2_1/m", "property": "effective masses", "method": {"name": "r²SCAN without spin–orbit coupling or phonons, as the bare bands' conductivity masses, averaged over each edge's carriers at 300 K", "program": "The DFT code and BoltzTraP2 26.3.1", "known_error": "In our tests against HSE06 with spin–orbit coupling, r²SCAN's mean masses were 8% off for the electrons of 12 semiconductors and 13% off for the holes of nine, which were mostly too light."}, "notes": ["A carrier's mass is the harmonic mean over directions.", "The distance to the next band is the least at one k-point, among the states within 0.1 eV of the edge.", "Values are capped at 50 mₑ. A heavier mass is only rough, and the interpolation's noise can make it far too light.", "Coordinates of k are in the reciprocal axes of the conventional cell.", "The remaining notes are on the crystal's structure and ground state.", "The gap of an oxide of Zn, Cd, In or tetravalent Sn in r²SCAN is often half the real one."], "structure": {"cell": {"a": 6.551, "b": 3.284, "c": 9.726, "beta": 108.94}, "sites": [["Rb", "2e", 0.201, 0.25, 0.1969], ["Zn", "2e", 0.3876, 0.25, 0.8936], ["In", "2e", 0.8139, 0.25, 0.3852], ["O", "2e", 0.4043, 0.25, 0.6952], ["O", "2e", 0.7086, 0.25, 0.0426], ["O", "2e", 0.9585, 0.25, 0.6144]], "relaxed_in": "r²SCAN", "starting_structure": "a calculated one from the Alexandria database"}, "values": {"electron_mass_mₑ": 0.37, "electron_masses_by_direction_mₑ": {"along b": 0.31, "at 18° from the normal to the ab plane": 0.36, "at 18° from a": 0.45}, "electron_density_of_states_mass_mₑ": 0.36, "effective_density_of_conduction_states_at_300_K_per_cm3": 5.4e+18, "conduction_bottom_at": "Γ", "distance_to_the_next_conduction_band_eV": 2.01, "hole_mass_mₑ": 1.9, "hole_masses_by_direction_mₑ": {"along b": 0.66, "at 9° from a": 34, "at 9° from the normal to the ab plane": "over 50"}, "hole_density_of_states_mass_mₑ": 6.2, "effective_density_of_valence_states_at_300_K_per_cm3": 3.9e+20, "valence_top_at": "zone-boundary point k = (0.5, 0, 0)", "distance_to_the_next_valence_band_eV": 0.01}, "ground_state": {"method": "r²SCAN", "program": "dft", "energy_above_hull_meV_per_atom": 88, "magnetic_order": "none"}, "notes_on_the_results": {"notes": ["Holes, whose edge lies at the zone-boundary point k = (0.5, 0, 0): 0.66 mₑ along b, 34.2 at 9° from a and 100 at 9° from the normal to the ab plane, with a harmonic mean of 1.92. Their density-of-states mass, with all bands and valleys, is 6.20 mₑ. At the edge's own wavevector, the next band lies 0.21 eV lower. Among the states within 0.1 eV of the edge, that vertical distance falls to about 0.01 eV."]}, "run_times": {"this_property": ["r²SCAN single point with band energies, 2 runs (12 atoms, 48 k-points): 11 s (bands at 5 k-points) and 22 s (bands at 80 k-points) on 4 vCPUs (Intel Xeon).", "r²SCAN single point with band energies, 4 runs (12 atoms, 48 k-points): from 8 s (bands at 255 k-points) to 13 s (bands at 320 k-points) on 16 vCPUs (Intel Xeon), summing to 39 s.", "BoltzTraP2, band interpolation and Boltzmann transport (12 atoms, 5 bands, 499 irreducible k-points): 27 s on 4 vCPUs (Intel Xeon).", "Together these used 14 vCPU-minutes."]}}